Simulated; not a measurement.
{"formula": "Rb3Sb2Br9", "space_group": "P2_1/c", "property": "band gap", "method": {"name": "HSE06, without phonons or spin–orbit coupling, but for the values that name the coupling", "program": "dft", "known_error": "In our tests on 31 oxides and halides of Zn, Cd, Ga, In, Ge, Sn or Sb, HSE06's gap was nearly always narrower than the measured one, by 0.55 eV on average."}, "notes": ["HSE06's band edges were sought on its k-mesh, at points where the ground state's bands lie at or near their edges, and where its own levels pointed to a narrower gap. So a place that symmetry doesn't fix is usually taken from those bands, and is only rough.", "The change that spin–orbit coupling makes to the gap is from HSE06 made self-consistent with it.", "HSE06's band edges weren't searched for again with the coupling, so its gap with that may really be narrower.", "Coordinates of k are in the reciprocal axes of the conventional cell."], "caution": "The crystal's structure or ground state is in some doubt; see the notes after the results.", "structure": {"cell": {"a": 13.601, "b": 7.556, "c": 23.527, "beta": 124.83}, "sites": [["Rb", "4e", 0.0469, 0.0262, 0.3969], ["Rb", "4e", 0.3062, 0.5216, 0.7758], ["Rb", "4e", 0.38, 0.0182, 0.0639], ["Sb", "4e", 0.1761, 0.5071, 0.3429], ["Sb", "4e", 0.3179, 0.5065, 0.1547], ["Br", "4e", 0.0529, 0.6781, 0.7563], ["Br", "4e", 0.0935, 0.5642, 0.4204], ["Br", "4e", 0.1427, 0.1987, 0.5588], ["Br", "4e", 0.1841, 0.7009, 0.6086], ["Br", "4e", 0.2428, 0.0735, 0.7465], ["Br", "4e", 0.2942, 0.2148, 0.4132], ["Br", "4e", 0.3711, 0.7068, 0.4227], ["Br", "4e", 0.4028, 0.5566, 0.0774], ["Br", "4e", 0.477, 0.1942, 0.2207]], "relaxed_in": "r²SCAN+rVV10", "starting_structure": "a calculated one from the Materials Project"}, "values": {"band_gap_eV": 2.75, "gap_type": "indirect", "valence_top_at": "Γ", "conduction_bottom_at": "near k = (0.22, 0.23, −0.48)", "least_direct_gap_eV": 2.81, "least_direct_gap_at": "Γ", "band_gap_with_spin_orbit_eV": 2.55, "gap_type_with_spin_orbit": "direct, or nearly so", "least_direct_gap_with_spin_orbit_eV": 2.55}, "measured": ["Measured on Rb3Sb2Br9 (P-3m1): optical gap 2.48 eV (at an unstated temperature).", "Measured on Rb3Sb2Br9 (P-3m1): optical gap 2.48 eV.", "Measured on Rb3Sb2Br9 (trigonal): optical gap 2.48 eV."], "ground_state": {"method": "r²SCAN+rVV10", "program": "dft", "energy_above_hull_meV_per_atom": 0, "band_gap_eV": 2.36, "band_gap_with_spin_orbit_eV": 2.17, "magnetic_order": "none"}, "notes_on_the_results": {"notes": ["At their nearest, the two edges' k-points lie 0.23 Å⁻¹ apart.", "The remaining notes are on the crystal's structure and ground state.", "The ground state's band edges weren't searched for again with spin–orbit coupling, so its gap with that may be too wide."]}, "run_times": {"this_property": ["HSE06 single point with band energies, 2 runs (56 atoms, 4 k-points, bands at 1 k-point): 70 to 71 s each on 32 vCPUs (Intel Xeon).", "HSE06+SOC single point with band energies (56 atoms, 4 k-points, bands at 1 k-point): 10 min on 32 vCPUs (Intel Xeon).", "Together these used 6.8 vCPU-hours."]}}